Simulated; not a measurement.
{"formula": "Pd2In", "space_group": "C2/m", "property": "orbital make-up of the electronic states", "method": {"name": "r²SCAN, with Löwdin's projections of the states", "program": "our DFT code", "known_error": "In our tests on 61 crystals, our DFT code and VASP agreed within 0.05 eV on a centre and 1 point on a share nine times in ten, but another choice of orbitals often changes a share by 10 to 60% of itself, and typically moves a centre by 0.1 eV, or by 0.3 for an early metal's d and 0.7 for a metal's p."}, "notes": ["Our DFT code projects the states on free atoms' orbitals, made orthogonal by Löwdin's method, and our own script averages over energy, so counts and shares are approximate.", "A shell's centre is the mean energy of the middle 80% of its filled states, over all its element's atoms, and its marks are the means around their 10% and 90% points. Its count includes its share of the bonds, so a formally empty shell has one too.", "Energies are from the Fermi level, and states are counted down to −12 eV, or −17 for In 5s and In 5p. A shell may have gaps between its marks, so its centre is a mean and needn't be a level. Weight in a distant band can pull a mark far out, and the centre too.", "Densities of states are of both spins, and are converged to about 5%, except beside narrow peaks and in dips. Those at the Fermi level are averaged over about 0.1 eV, so beside a steep edge they take in its tail.", "The rest of the states lies in shells that aren't named, such as most elements' outer s, or in no orbital, as between the atoms. Most metals' empty p shells aren't projected on, so their neighbours' counts and shares take in part of that weight.", "These states are calculated without spin–orbit coupling, which would split In 5p."], "values": {"filled_shells": {"Pd 4d": {"electrons_per_atom": 9.4, "centre_eV": -2.89, "lower_mark_eV": -4.6, "upper_mark_eV": -1.3}, "In 5s": {"electrons_per_atom": 1.1, "centre_eV": -6.23, "lower_mark_eV": -8.4, "upper_mark_eV": -1.4}, "In 5p": {"electrons_per_atom": 1.9, "centre_eV": -3.77, "lower_mark_eV": -6.7, "upper_mark_eV": -0.8}}, "states_at_the_fermi_level_per_eV_per_atom": 0.26, "mean_states_per_eV_per_atom_in_ranges_from_the_fermi_level": {"−1.5 to 0 eV": 0.66, "−0.3 to 0 eV": 0.28, "0 to 0.3 eV": 0.28, "0 to 1.5 eV": 0.33}, "shares_at_the_fermi_level_percent": {"Pd 4d": 47, "In 5p": 35, "In 5s": 7, "the rest": 11}, "states_at_the_fermi_level_per_eV_per_atom_of_its_element": {"Pd 4d": 0.18, "In 5s": 0.055, "In 5p": 0.28}}, "structure": {"cell": {"a": 8.681, "b": 4.125, "c": 5.672, "beta": 102.99}, "sites": [["Pd", "2a", 0, 0, 0], ["Pd", "2c", 0, 0, 0.5], ["Pd", "4i", 0.3278, 0, 0.1848], ["In", "4i", 0.3467, 0, 0.6982]], "relaxed_in": "r²SCAN", "starting_structure": "a calculated one from the Alexandria database"}, "ground_state": {"method": "r²SCAN", "program": "our DFT code", "energy_above_hull_meV_per_atom": 0, "magnetic_order": "none"}, "notes_on_the_results": {"notes": ["Within 1.5 eV of the Fermi level the density of states, per eV and atom and averaged over about 0.1 eV, is highest (1.72) at the lower end of that range. Within 1.5 eV of the Fermi level it is lowest (0.26) at the Fermi level."]}, "run_times": {"this_property": ["Our DFT code, r²SCAN single point with density of states (6 atoms, 700 k-points, 3,888-point k-mesh for the density of states): 35 s on 16 vCPUs (AMD EPYC)."]}}